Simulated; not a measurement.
{"formula": "Pb2Nb2O3(SeO3)4", "space_group": "C2/c", "property": "relaxed structure and ground state", "method": {"name": "revPBE+D3", "program": "dft", "in_general": "The crystal is relaxed with density functional theory in a plane-wave PAW code, using revPBE+D3, with spin. That is revPBE, a GGA functional, with the D3(BJ) correction for dispersion forces. DFT starts from a learned potential's guess (PET-MAD or PET-OMat) where that lies near the starting structure, and from the starting structure too where the guess goes far. A few collinear magnetic orders are tried wherever a moment survives, and the relaxation keeps the starting symmetry unless such an order lowers it. All this is at 0 K, for perfectly ordered crystals, without zero-point energy, spin–orbit coupling or a Hubbard U.", "caveats": ["Spin–orbit coupling, which is left out, may narrow this gap. In our tests on 186 insulators with lead, pooled over methods from PBE and r²SCAN to hybrids and G₀W₀, it took 0.3 eV off the gap in the median, and up to 1.4."]}, "caution": "Some of these results are doubtful; see the notes after them.", "structure": {"cell": {"a": 26.748, "b": 7.044, "c": 7.756, "beta": 94.1}, "sites": [["Pb", "8f", 0.2027, 0.1153, 0.3115], ["Nb", "8f", 0.0709, 0.4912, 0.2343], ["Se", "8f", 0.0779, 0.0705, 0.5125], ["Se", "8f", 0.1877, 0.3906, 0.9369], ["O", "4e", 0, 0.4933, 0.25], ["O", "8f", 0.0729, 0.227, 0.6887], ["O", "8f", 0.0746, 0.2193, 0.3318], ["O", "8f", 0.0752, 0.4245, 0.0117], ["O", "8f", 0.1391, 0.0126, 0.5302], ["O", "8f", 0.1485, 0.4936, 0.2799], ["O", "8f", 0.2176, 0.2335, 0.8126], ["O", "8f", 0.2328, 0.4344, 0.4553]], "relaxed_in": "revPBE+D3", "starting_structure": "a measured one from the Crystallography Open Database", "before_relaxation": {"space_group": "C2/c", "cell": {"a": 26.493, "b": 7.001, "c": 7.686, "beta": 94.5}, "sites": [["Pb", "8f", 0.2024, 0.1119, 0.3125], ["Nb", "8f", 0.071, 0.4913, 0.2371], ["Se", "8f", 0.0787, 0.0733, 0.5139], ["Se", "8f", 0.1888, 0.391, 0.938], ["O", "4e", 0, 0.4969, 0.25], ["O", "8f", 0.074, 0.2281, 0.6875], ["O", "8f", 0.0751, 0.2215, 0.3364], ["O", "8f", 0.0747, 0.4265, 0.0152], ["O", "8f", 0.1396, 0.0171, 0.532], ["O", "8f", 0.1481, 0.4935, 0.2856], ["O", "8f", 0.2171, 0.2339, 0.8131], ["O", "8f", 0.2345, 0.4374, 0.4517]]}}, "values": {"volume_Å3_per_atom": 15.84, "density_g_per_cm3": 5.27, "formation_energy_eV_per_atom": -1.379, "band_gap_eV": 2.8, "least_direct_gap_eV": 2.84, "magnetic_order": "none"}, "measured": ["Measured at an unlisted temperature: a = 26.493 Å, b = 7.001 Å, c = 7.686 Å and β = 94.50° (Li et al., Inorganic Chemistry, 2010; COD 4315915). The relaxed volume is 2.6% larger. In the measured cell, the relaxed fractional coordinates put every atom within 0.06 Å of its measured place."], "notes_on_the_results": {"notes": ["Relaxed Pb₂Nb₂O₃(SeO₃)₄: space group C2/c, 46 atoms in the primitive cell, 15.84 Å³ per atom, 5.27 g/cm³", "Neighbours: Pb has 6 O at 2.43 to 2.82 Å [2 more O at 3.04 to 3.06 Å]. Nb has 6 O at 1.80 to 2.23 Å [NbO₆ octahedron, uneven bonds, angles 81 to 101°]. Se1 and Se2 have 3 O at 1.68 to 1.77 Å [SeO₃ trigonal pyramid]. O1 has 2 Nb at 1.91 Å (179° apart). O2, O3 and O6 have 1 Se at 1.75 to 1.77 Å and 1 Nb at 2.02 to 2.08 Å (Se–O–Nb 132 to 148°). O4 has 2 Nb at 1.80 and 2.23 Å (149° apart). O5, O7 and O8 have 1 Se at 1.68 to 1.72 Å and 2 Pb at 2.43 to 2.82 Å. The shortest Nb–Nb distance is 3.82 Å.", "Formation energy: −1.379 eV per atom, from fcc Pb (space group Fm-3m), bcc Nb (space group Im-3m), trigonal Se (space group P3_121) and O₂ molecules.", "Magnetism: no moments survive from a start with parallel spins.", "Band gap (revPBE+D3): 2.80 eV, indirect, from a point near k = (0.57, 0.43, −0.14) to a point near k = (0.67, 0, −0.11). The least direct gap is 2.84 eV, at a point near k = (0.24, 0.39, −0.14). Spin–orbit coupling, which is left out, may narrow this gap. In our tests on 186 insulators with lead, pooled over methods from PBE and r²SCAN to hybrids and G₀W₀, it took 0.3 eV off the gap in the median, and up to 1.4. Here k is in the reciprocal axes of the conventional cell."], "on_the_method": {"caveats": ["D3's coefficients change steeply with this crystal's size, which may have given it a false cell, energy, modulus or magnetic order."]}}, "run_times": {"this_calculation": ["The learned potential PET-MAD, first guess at the structure, which DFT may not use (46 atoms): 17 s on 4 vCPUs (AMD EPYC).", "revPBE+D3 single point, 2 runs (46 atoms): 15 s (15 k-points, spin-polarised) and 17 s (64 k-points) on 16 vCPUs (AMD EPYC).", "revPBE+D3 relaxation (46 atoms, 15 k-points, 10 steps): 28 s on 16 vCPUs (Intel Xeon).", "revPBE+D3 single point with band energies, 4 runs (46 atoms, 15 k-points): from 16 s (bands at 15 k-points) to 73 s (bands at 34 k-points) on 16 vCPUs (Intel Xeon), summing to 3.5 min.", "s-dftd3, D3 dispersion energies at several volumes (46 atoms): 2 s on 4 vCPUs (AMD EPYC).", "Together these used 73 vCPU-minutes."]}}